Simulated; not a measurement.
{"formula": "RbPbF3", "space_group": "Pm-3m", "property": "band gap", "method": {"name": "HSE06, without phonons or spin–orbit coupling, but for the values that name the coupling", "program": "dft", "known_error": "In our tests on ten halides of Tl or Pb, HSE06 without spin–orbit coupling missed the measured gap by 0.3 eV on average, either way."}, "notes": ["The change that spin–orbit coupling makes to the gap is from HSE06 made self-consistent with it.", "In our tests on five halides of Tl or Pb, HSE06's gap with the coupling was 0.4 to 1.0 eV narrower than the measured one.", "The remaining notes are on the crystal's structure and ground state.", "A real form can lie above another if it is made at high pressure or temperature. DFT can also misrank two forms, as r²SCAN puts rutile above anatase, and hcp Co above bcc."], "caution": "The crystal's structure or ground state is in some doubt; see the notes after the results.", "values": {"band_gap_eV": 3.94, "gap_type": "indirect, but nearly direct", "valence_top_at": "R", "conduction_bottom_at": "X", "least_direct_gap_eV": 3.95, "least_direct_gap_at": "R", "band_gap_with_spin_orbit_eV": 2.75, "gap_type_with_spin_orbit": "direct, or nearly so", "least_direct_gap_with_spin_orbit_eV": 2.75}, "structure": {"cell": {"a": 4.797}, "sites": [["Rb", "1a", 0, 0, 0], ["Pb", "1b", 0.5, 0.5, 0.5], ["F", "3c", 0, 0.5, 0.5]], "relaxed_in": "r²SCAN", "starting_structure": "a calculated one from the Materials Project"}, "ground_state": {"method": "r²SCAN", "program": "dft", "energy_above_hull_meV_per_atom": 68, "band_gap_eV": 3.34, "band_gap_with_spin_orbit_eV": 2.13, "magnetic_order": "none"}, "notes_on_the_results": {"notes": ["The remaining notes are on the crystal's structure and ground state.", "The crystal lies 68 meV per atom above another structure of this formula, one built by analogy with a form of CsSnF₃, in space group Pnma."]}, "run_times": {"this_property": ["HSE06 single point with band energies (5 atoms, 54 k-points, bands at 1 k-point): 8 s on 16 vCPUs (AMD EPYC).", "HSE06 single point (5 atoms, 32 k-points): 5 s on 16 vCPUs (AMD EPYC).", "HSE06+SOC single point (5 atoms, 32 k-points): 13 s on 16 vCPUs (AMD EPYC).", "Together these used 6.9 vCPU-minutes."]}}